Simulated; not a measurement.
{"formula": "C16H32N4O8S2", "space_group": "P-1", "property": "relaxed structure and formation energy", "method": {"name": "r²SCAN+rVV10", "program": "dft", "known_error": "On molecular and organic crystals with hydrogen in our tests, none with a Hubbard U, it put 14 formation energies 0.1 eV per atom below their measured enthalpies, and made volumes 5% too small, on average. Its competing phases and elements may have used any of our builds. Put on one zero, their energies agreed within 0.13 meV per atom in nine of ten, but about one magnetic run in fifty ended in another state."}, "notes": ["The hull is built from a list of measured and predicted phases of these elements, in the same method. Most of those were relaxed by a learned potential and then loosely by DFT, which in a few left the potential's cell as it was.", "The formation energy leaves out zero-point energy, which matters with so much hydrogen, and in our tests those of compounds rich in N–H bonds lay 0.06 to 0.19 eV per atom below their measured enthalpies.", "The cohesive energy is relative to free atoms, and not to free molecules.", "An organic compound can lie far above the hull and still keep, since its bonds change only over high barriers.", "The groups are judged by their atoms' distances, and leave out bonds to metals.", "A label such as C1 counts that element's sites, in the structure's order.", "The formation energy is relative to graphite, H₂ molecules, O₂ molecules, N₂ molecules and orthorhombic S₈.", "Our list of phases has no other structure of this formula, so none was compared.", "In a crystal of molecules, the gap in r²SCAN+rVV10 was typically 35 to 45% narrower than by G₀W₀ in our tests."], "structure": {"cell": {"a": 7.939, "b": 8.086, "c": 9.436, "alpha": 72.05, "beta": 66.9, "gamma": 79.52}, "sites": [["C", "2i", 0.0388, 0.418, 0.4826], ["C", "2i", 0.0359, 0.7374, 0.406], ["C", "2i", 0.1819, 0.733, 0.2674], ["C", "2i", 0.1879, 0.42, 0.3352], ["C", "2i", 0.2227, 0.5024, 0.7863], ["C", "2i", 0.2582, 0.5734, 0.2308], ["C", "2i", 0.2792, 0.3119, 0.7848], ["C", "2i", 0.3275, 0.6268, 0.6298], ["H", "2i", 0.021, 0.1381, 0.5695], ["H", "2i", 0.035, 0.2137, 0.9527], ["H", "2i", 0.0752, 0.5262, 0.8083], ["H", "2i", 0.1167, 0.8231, 0.6376], ["H", "2i", 0.1951, 0.1966, 0.0255], ["H", "2i", 0.2371, 0.8538, 0.1849], ["H", "2i", 0.2147, 0.9866, 0.9105], ["H", "2i", 0.2445, 0.5275, 0.8853], ["H", "2i", 0.2648, 0.2882, 0.682], ["H", "2i", 0.2529, 0.841, 0.729], ["H", "2i", 0.3234, 0.8999, 0.5275], ["H", "2i", 0.3172, 0.5963, 0.5286], ["H", "2i", 0.3568, 0.8202, 0.9017], ["H", "2i", 0.3711, 0.5709, 0.1197], ["H", "2i", 0.4243, 0.2831, 0.7707], ["H", "2i", 0.4723, 0.6214, 0.6125], ["O", "2i", 0.132, 0.1348, 0.2918], ["O", "2i", 0.2347, 0.8626, 0.8991], ["O", "2i", 0.3752, 0.1235, 0.3922], ["O", "2i", 0.4138, 0.2736, 0.1149], ["N", "2i", 0.1726, 0.1882, 0.9291], ["N", "2i", 0.2522, 0.8091, 0.6279], ["S", "2i", 0.2854, 0.2223, 0.2795]], "relaxed_in": "r²SCAN+rVV10", "before_relaxation": {"source": "a measured one from the Crystallography Open Database", "space_group": "P-1", "cell": {"a": 8.091, "b": 8.192, "c": 9.806, "alpha": 71.18, "beta": 65.95, "gamma": 79.94}, "sites": [["C", "2i", 0.0357, 0.4197, 0.4831], ["C", "2i", 0.0411, 0.735, 0.4065], ["C", "2i", 0.1822, 0.7322, 0.2704], ["C", "2i", 0.183, 0.4236, 0.3372], ["C", "2i", 0.2219, 0.5097, 0.7881], ["C", "2i", 0.2538, 0.5749, 0.2348], ["C", "2i", 0.275, 0.3229, 0.786], ["C", "2i", 0.3226, 0.6352, 0.635], ["H", "2i", 0.0057, 0.1597, 0.5726], ["H", "2i", 0.0613, 0.212, 0.947], ["H", "2i", 0.0927, 0.5301, 0.8118], ["H", "2i", 0.1386, 0.823, 0.639], ["H", "2i", 0.208, 0.206, 0.003], ["H", "2i", 0.2318, 0.8352, 0.2003], ["H", "2i", 0.234, 0.9693, 0.904], ["H", "2i", 0.247, 0.53, 0.8698], ["H", "2i", 0.2538, 0.3049, 0.7015], ["H", "2i", 0.256, 0.84, 0.713], ["H", "2i", 0.299, 0.9, 0.55], ["H", "2i", 0.3104, 0.6063, 0.5512], ["H", "2i", 0.3476, 0.839, 0.894], ["H", "2i", 0.3496, 0.5745, 0.1411], ["H", "2i", 0.4038, 0.303, 0.7644], ["H", "2i", 0.4504, 0.6262, 0.6175], ["O", "2i", 0.1267, 0.145, 0.2941], ["O", "2i", 0.2424, 0.8695, 0.8955], ["O", "2i", 0.3574, 0.1285, 0.3955], ["O", "2i", 0.4086, 0.2803, 0.1267], ["N", "2i", 0.1779, 0.196, 0.9298], ["N", "2i", 0.2508, 0.8142, 0.6342], ["S", "2i", 0.277, 0.2286, 0.2844]]}}, "values": {"formation_energy_eV_per_atom": -0.422, "energy_above_hull_meV_per_atom": 125, "cohesive_energy_eV_per_atom": 4.39, "band_gap_eV": 3.38, "gap_is_direct": true, "least_direct_gap_eV": 3.38, "density_g_per_cm3": 1.48, "volume_Å3_per_atom": 8.53, "magnetic_order": "none", "covalent_groups_of_non_metals_per_formula_unit": {"C10H6O6S2": 1, "C3H11N2": 2, "H2O": 2}, "dimensions_of_bonding": 0, "is_polar": false, "nearest_neighbours_Å": {"H–O": 0.97, "H–N": 1.02, "C–H": 1.08, "C–C": 1.37, "O–S": 1.46}, "neighbours": {"C1": "3 C (1 at 1.42 and 2 at 1.43 Å)", "C2, C3 and C6": "1 H at 1.08 Å and 2 C at 1.37 to 1.42 Å (C–C–C 120 to 121°)", "C4": "2 C at 1.37 and 1.43 Å (121° apart) and 1 S at 1.78 Å", "C5": "2 H at 1.10 Å (107° apart) and 2 C at 1.52 and 1.53 Å (C–C–C 112°)", "C7 and C8": "2 H at 1.09 to 1.10 Å (107 to 109° apart), 1 N at 1.46 to 1.48 Å and 1 C at 1.52 to 1.53 Å (N–C–C 110 to 114°)", "H1, H3, H6, H8, H9, H12, H14, H15 and H16": "1 C at 1.08 to 1.10 Å", "H2": "1 N at 1.02 Å, facing 1 O at 2.13 Å (N–H···O 147°)", "H4 and H11": "1 N at 1.03 Å, facing 1 O at 1.82 to 1.87 Å (N–H···O 156 to 163°)", "H5": "1 N at 1.02 Å, facing 1 O at 2.27 Å (N–H···O 153°)", "H7": "1 O at 1.02 Å, facing 1 N at 1.65 Å (O–H···N 177°)", "H10": "1 N at 1.06 Å, facing 1 O at 1.61 Å (N–H···O 171°)", "H13": "1 O at 0.97 Å, facing 1 O at 1.81 Å (O–H···O 172°)", "O1, O3 and O4": "1 S at 1.46 to 1.47 Å", "O2": "2 H at 0.97 and 1.02 Å (106° apart)", "N1": "2 H at 1.02 Å (107° apart) and 1 C at 1.46 Å", "N2": "3 H (2 at 1.03 and 1 at 1.06 Å) and 1 C at 1.48 Å", "S": "3 O (2 at 1.46 and 1 at 1.47 Å) and 1 C at 1.78 Å"}, "lowest_mixture_of_other_formulas": [{"formula": "H2O", "space_group": "R-3", "share_of_atoms": 0.387, "formation_energy_eV_per_atom": -1.067, "structure_is_from": "the Materials Project"}, {"formula": "(NH4)2S", "space_group": "Fm-3m", "share_of_atoms": 0.355, "formation_energy_eV_per_atom": -0.377, "structure_is_from": "OQMD"}, {"formula": "C", "share_of_atoms": 0.258}], "energy_above_that_mixture_meV_per_atom": 125}, "measured": ["Measured at an unlisted temperature: a = 8.091 Å, b = 8.192 Å, c = 9.806 Å, α = 71.18°, β = 65.95° and γ = 79.94° (Gao and Ng, Acta Crystallographica E, 2012; COD 2234862). The relaxed volume is 5.8% smaller. In the measured cell, the relaxed fractional coordinates put every atom but H within 0.14 Å of its measured place, and every H within 0.25 Å. A measured place of H is often rough, above all where it was found with X-rays, which hardly see H and put it too near the atom that it is bonded to."], "notes_on_the_results": {"notes": ["DFT reaches this structure both by itself and after a learned potential has taken the relaxation's first steps. No distortion of lower symmetry was looked for, except any that an order of spins or orbitals brings, so the crystal may be unstable against one.", "Its volume ends 6% smaller than in the measured structure from which it began. The calculation leaves out thermal and zero-point expansion.", "The strongest bonds, judged by their lengths, form separate C₁₀H₆O₆S₂, C₃H₁₁N₂ and H₂O groups, and the shortest contact between those is H–O at 1.61 Å. Between atoms other than H it is O–N at 2.67 Å.", "No moments survive from a start with parallel spins.", "The band gap is direct, at the zone-boundary point k = (0, 0.5, 0). The conduction bands are as low at a point near k = (0.08, 0.41, −0.24), to within 0.01 eV. Here k is in the reciprocal axes of the conventional cell."]}, "run_times": {"relaxation_and_ground_state": ["The learned potential PET-MAD, first guess at the structure, which DFT may not use (62 atoms): 24 s on 4 vCPUs (Intel Xeon).", "r²SCAN+rVV10 single point, 2 runs (62 atoms, 18 k-points, spin-polarised): 11 to 16 s each on 16 vCPUs (AMD EPYC).", "r²SCAN+rVV10 relaxation, 4 runs (62 atoms): from 14 s (12 k-points, 6 steps) to 32 s (18 k-points, 12 steps) on 16 vCPUs (AMD EPYC), summing to 95 s.", "r²SCAN+rVV10 single point with band energies, 3 runs (62 atoms, 18 k-points): from 10 s (bands at 15 k-points) to 27 s (bands at 94 k-points) on 16 vCPUs (AMD EPYC), summing to 57 s.", "Together these used 49 vCPU-minutes."]}}